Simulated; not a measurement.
{"formula": "Ra3Nb2VO9", "space_group": "P-3m1", "property": "relaxed structure and formation energy", "method": {"name": "r²SCAN+U (U = 1 eV on V)", "program": "dft", "known_error": "On oxides and halides with a U in our tests, it missed measured formation enthalpies by 0.03 eV per atom and volumes by 1% on average."}, "notes": ["DFT took every step of the relaxation. No distortion of lower symmetry was looked for, except any that an order of spins or orbitals brings, so the crystal may be unstable against one.", "The values with spin–orbit coupling rest on a further run, with no atom moved and the spins started along c. All the others leave it out.", "The hull is built from a list of measured and predicted phases of these elements, in the same method. Most of those were relaxed by a learned potential and then loosely by DFT, which in a few left the potential's cell as it was.", "The energies of the metals with a U, and of O₂, F₂ and Cl₂, each have a shift that is fitted to measured formation enthalpies.", "A label such as Ra1 counts that element's sites, in the structure's order.", "The formation energy is relative to bcc Ra, bcc Nb, V's fitted energy and O₂'s fitted energy.", "Our list of phases has no other structure of this formula, so none was compared.", "Nearly all the compounds of Ra from which the hull is built are copies of like elements' compounds, so a missing competing phase is likelier than usual.", "Radium has no stable isotope, so this crystal is radioactive.", "Its gap is called direct or indirect in the zone of the magnetic cell, which is twice as large as the crystal's primitive cell and folds its bands.", "In our tests on oxides, the gap in r²SCAN with a U missed measured ones by 0.5 eV on average, and was about as often too wide as too narrow.", "r²SCAN+U can choose the wrong magnetic order, or give one to a crystal that really has none."], "caution": "Some of these results are doubtful; see the notes after them.", "values": {"formation_energy_eV_per_atom": -3.113, "energy_above_hull_meV_per_atom": 0, "band_gap_eV": 1.12, "gap_is_direct": false, "least_direct_gap_eV": 1.3, "density_g_per_cm3": 8.22, "volume_Å3_per_atom": 14.26, "magnetic_order": "antiferromagnetic", "kind_of_order_is_decided_in_this_method": true, "net_moment_μB_per_formula_unit": 0.0, "formation_energy_with_spin_orbit_eV_per_atom": -3.112, "band_gap_with_spin_orbit_eV": 1.12, "dimensions_of_bonding": 3, "is_polar": false, "nearest_neighbours_Å": {"Nb–O": 1.94, "V–O": 2.16, "Ra–O": 2.92}, "neighbours": {"Ra1": "12 O (6 at 2.92 and 6 at 2.93 Å) [RaO₁₂ cuboctahedron]", "Ra2": "12 O (6 at 2.93, 3 at 2.94 and 3 at 2.95 Å) [RaO₁₂ cuboctahedron]", "Nb": "6 O (3 at 1.94 and 3 at 2.11 Å) [NbO₆ octahedron]", "V": "6 O at 2.16 Å [VO₆ octahedron]", "O1": "2 Nb at 2.11 Å (180° apart) and 4 Ra (2 at 2.93 and 2 at 2.94 Å)", "O2": "1 Nb at 1.94 Å, 1 V at 2.16 Å (Nb–O–V 177°) and 4 Ra (1 at 2.92, 2 at 2.93 and 1 at 2.95 Å)"}, "shortest_distances_of_other_pairs_Å": {"Ra–Nb": 3.52, "Ra–V": 3.59}, "lowest_mixture_of_other_formulas": [{"formula": "Ra4Nb3VO12", "space_group": "Im-3m", "share_of_atoms": 0.667, "formation_energy_eV_per_atom": -3.093, "structure_is_by_analogy": true}, {"formula": "Ra2NbVO6", "space_group": "Fm-3m", "share_of_atoms": 0.333, "formation_energy_eV_per_atom": -3.038, "structure_is_by_analogy": true}], "energy_above_that_mixture_meV_per_atom": -38}, "structure": {"cell": {"a": 5.86, "c": 7.191}, "sites": [["Ra", "1a", 0, 0, 0], ["Ra", "2d", "1/3", "2/3", 0.3341], ["Nb", "2d", "1/3", "2/3", 0.8235], ["V", "1b", 0, 0, 0.5], ["O", "3e", 0.5, 0, 0], ["O", "6i", 0.173, 0.827, 0.6756]], "relaxed_in": "r²SCAN+U (U = 1 eV on V)", "before_relaxation": {"source": "a guess, made by putting other elements into another crystal's structure, with its cell estimated from like compounds, by learned potentials and a fit to DFT's volumes", "space_group": "P-3m1", "cell": {"a": 5.85, "c": 7.179}, "sites": [["Ra", "1a", 0, 0, 0], ["Ra", "2d", "1/3", "2/3", 0.3338], ["Nb", "2d", "1/3", "2/3", 0.8222], ["V", "1b", 0, 0, 0.5], ["O", "3e", 0.5, 0, 0], ["O", "6i", 0.1686, 0.8314, 0.6698]]}}, "notes_on_the_results": {"notes": ["Through its 12 O, Ra1 shares faces with 6 Ra, 6 Nb and 2 V, and corners with 12 Ra. Through its 12 O, Ra2 shares faces with 6 Ra, 5 Nb and 3 V, and corners with 12 Ra. Through its 6 O, Nb shares faces with 8 Ra, and corners with 3 Nb (Nb–O–Nb 180°) and 3 V. Through its 6 O, V shares faces with 8 Ra, and corners with 6 Nb.", "The relaxed crystal is itself among the listed phases, one built by analogy with a form of Ba₃Nb₂VO₉.", "A non-collinear magnetic order, of which none was calculated, is likely to be lower.", "Occupations of the d shells' natural orbitals, out of 1 for each spin, with U = 1 eV on V: V, majority 0.94, 0.93, 0.92, 0.16 × 2 and minority 0.13 × 2, 0.05 × 3."]}, "run_times": {"relaxation_and_ground_state": ["r²SCAN+U single point, 7 runs (15 atoms): from 23 s (100 k-points, light settings) to 1.9 min (4×4×4 k-mesh, spin-polarised) on 4 vCPUs (Intel Xeon), summing to 6.0 min.", "r²SCAN+U single point, 6 runs (spin-polarised): from 16 s (30 atoms, 50 k-points, light settings) to 87 s (30 atoms, 72 k-points, light settings) on 16 vCPUs, summing to 4.1 min.", "r²SCAN+U search for the lowest filling of the orbitals (15 atoms, 18 k-points, spin-polarised, light settings): 14 s on 4 vCPUs (Intel Xeon).", "r²SCAN+U relaxation, 4 runs: from 28 s (15 atoms, 243 k-points, 6 steps) to 2.7 min (30 atoms, 24 k-points, spin-polarised, 6 steps) on 16 vCPUs, summing to 5.2 min.", "r²SCAN+U single point with band energies, 4 runs (30 atoms, spin-polarised): from 34 s (90 k-points, bands at 10 k-points) to 2.8 min (90 k-points, bands at 74 k-points) on 16 vCPUs, summing to 6.3 min.", "r²SCAN+U+SOC single point with band energies (30 atoms, 18 k-points, bands at 14 k-points): 6.5 min on 16 vCPUs (Intel Xeon).", "Together these used 6.3 vCPU-hours."]}}